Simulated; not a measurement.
{"formula": "Ga4As3P", "space_group": "P-43m", "property": "quasiparticle band gap", "method": {"name": "G₀W₀ from r²SCAN, without phonons or spin–orbit coupling, but for the values that name the coupling", "program": "dft", "known_error": "In our tests on 44 semiconductors without heavy atoms, none an oxide, G₀W₀ from r²SCAN missed the measured band gap by 0.15 eV on average, and was more often too wide."}, "notes": ["For the gap with spin–orbit coupling, each band edge is moved as the coupling moves it in r²SCAN.", "The DFT code gives the quasiparticle levels, and our own scripts extrapolate them in plane waves and k-points and interpolate them onto a denser mesh of k-points."], "values": {"band_gap_eV": 1.79, "gap_type": "direct", "valence_top_at": "Γ", "conduction_bottom_at": "Γ", "least_direct_gap_eV": 1.79, "numerical_error_eV": 0.07, "quasiparticle_weight_at_valence_top": 0.78, "quasiparticle_weight_at_conduction_bottom": 0.79, "gap_between_the_same_states_in_r²SCAN_eV": 1.28, "gap_between_the_same_states_with_bare_exchange_eV": 6.7, "band_gap_with_spin_orbit_eV": 1.7, "least_direct_gap_with_spin_orbit_eV": 1.7}, "measured": ["Measured on Ga4As3P (alloy, F-43m): band gap 1.72 eV (film, photoluminescence)."], "structure": {"cell": {"a": 5.611}, "sites": [["Ga", "4e", 0.2457, 0.2457, 0.2457], ["As", "3c", 0, 0.5, 0.5], ["P", "1a", 0, 0, 0]], "relaxed_in": "r²SCAN", "starting_structure": "an ordered model of a disordered alloy, made by putting other elements into a structure from the Materials Project or the Crystallography Open Database and relaxing it with the learned potential PET-OMat"}, "ground_state": {"method": "r²SCAN", "program": "dft", "energy_above_hull_meV_per_atom": 5, "band_gap_eV": 1.28, "magnetic_order": "none"}, "notes_on_the_results": {"notes": ["On 54 k-points, with the screening and the empty bands cut off at 100 eV, G₀W₀'s gap is an unconverged 1.86 eV. Extrapolating the mesh, from 32 and 54 points, changes that by +0.05 eV. Extrapolating the basis, by runs with harder PAW files and cutoffs of up to 260 eV on a coarser mesh, and by a remainder that is fitted to higher cutoffs in small cells, changes it by −0.12 eV. The numerical error is about ±0.07 eV, mostly from the basis."]}, "run_times": {"this_property": ["G₀W₀@r²SCAN quasiparticle energies with their ground state, 6 runs (8 atoms): from 8 s (2 k-points, 452 bands, 100 eV screening cutoff) to 51 s (54 k-points, 452 bands, 100 eV screening cutoff) on 4 vCPUs (AMD EPYC), summing to 2.7 min.", "r²SCAN single point with band energies (8 atoms, 54 k-points, bands at 8 k-points): 6 s on 4 vCPUs (AMD EPYC).", "r²SCAN+SOC single point with band energies (8 atoms, 54 k-points, with a search for the band edges over many further k-points): 9 s on 16 vCPUs (AMD EPYC).", "Together these used 14 vCPU-minutes."]}}